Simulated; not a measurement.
{"material": "amorphous Hf₀.₇Al₀.₃O₁.₈₅ on AlGaAs₂", "family": "amorphous insulators on silicon, germanium and other cubic channels", "design": {"channel": "AlGaAs2", "host": "Hf", "guest": "Al", "share": 0.3, "nitrogen": 0}, "what": "one cell of amorphous Hf₀.₇Al₀.₃O₁.₈₅", "formula": "Al12Hf28O74", "method": "Quenched from the melt with the learned potential PET-MAD, which also gave the vibrations, and relaxed with its cell in r²SCAN (our DFT code). The gap with vibrations is from one snapshot, so its difference from the gap at rest is noisy. A gap is at Γ. It passes over one filled level for every 20 anions, and up to as many empty ones that are spread over fewer than ten atoms. The optical permittivity is from r²SCAN in VASP.", "check_against_measurements": {"summary": "This method failed its check, against internal photoemission from one group on 12 channels and photoemission from seven groups on silicon. Between channels, a change in the insulator's conduction edge over the channel's valence edge was 0.68 eV off (root mean square), where 0.5 was allowed and predicting no change gives 0.70. A change of insulator was 0.69 eV off for electrons, against 0.64, and 0.87 for holes, against 0.92. Without silica, both were about twice as far off as predicting no change. Against internal photoemission, the conduction edges of insulators other than silica lay 0.5 eV too low on silicon, on average, and 0.5 eV too high on germanium. Barriers for holes were 0.7 eV too high on average, and Al₂O₃'s and HfO₂'s on silicon 0.9 to 2.3 eV too high. Nine of the alloy channels weren't compared, SiGe among them. The channel's gap, which the barrier for electrons subtracts, is unchecked, as are the density, the permittivity and the bonds.", "properties": {}}, "caveats": ["By our own rule, a cell is partly crystallised if its cations' strongest Bragg peak is over half a perfect crystal's. Glassy ones have 0.15 to 0.4 of it, and some lie between.", "The hybrid's gaps of these glasses can miss those of real films by about 2 eV either way. Silica's is 9.9 eV against a measured 8.9 (Afanas'ev and Stesmans, 2000)."], "quench_ps": 13.8, "partly_crystallised": false, "density_g_cm3": 7.673, "optical_permittivity_zz": 3.814, "gap_ev": {"r2scan": 4.556, "hse06": 5.672, "dielectric_dependent_pbe0": 6.554, "dielectric_dependent_pbe0_with_vibrations": 6.435}, "cations": {"Al": {"anions_around": 4.667, "median_bond_angstrom": 1.807}, "Hf": {"anions_around": 6.393, "median_bond_angstrom": 2.109}}, "largest_force_left_ev_angstrom": 0.047, "structure_from_learned_potential": {"lattice_angstrom": [[11.221, 0.0, 0.0], [0.0, 11.221, 0.0], [0.0, 0.0, 11.221]], "sites_fractional": [["O", 0.1035, 0.2185, 0.3939], ["O", 0.6016, 0.4206, 0.908], ["O", 0.3983, 0.9972, 0.0563], ["Hf", 0.8738, 0.9759, 0.2714], ["O", 0.0746, 0.126, 0.1712], ["Hf", 0.1828, 0.3123, 0.9033], ["Hf", 0.9641, 0.9458, 0.5505], ["O", 0.0967, 0.5444, 0.448], ["Hf", 0.9618, 0.6579, 0.3884], ["O", 0.2791, 0.4465, 0.9907], ["O", 0.8044, 0.6685, 0.0831], ["O", 0.9249, 0.7903, 0.9009], ["O", 0.7984, 0.6069, 0.3079], ["O", 0.7912, 0.4937, 0.7753], ["O", 0.5332, 0.8195, 0.068], ["Hf", 0.1992, 0.7666, 0.6079], ["Al", 0.39, 0.1628, 0.7323], ["Hf", 0.7711, 0.8335, 0.8165], ["O", 0.9119, 0.7959, 0.2733], ["Hf", 0.3012, 0.3198, 0.1533], ["O", 0.6797, 0.3164, 0.157], ["Al", 0.1418, 0.0795, 0.3171], ["Al", 0.9073, 0.1587, 0.8722], ["Hf", 0.5658, 0.2733, 0.5609], ["O", 0.0252, 0.9878, 0.3772], ["O", 0.9799, 0.4781, 0.6827], ["O", 0.1579, 0.725, 0.7881], ["O", 0.8973, 0.3325, 0.5118], ["Hf", 0.9431, 0.4679, 0.8684], ["O", 0.2669, 0.7088, 0.4448], ["O", 0.503, 0.9437, 0.4329], ["O", 0.5994, 0.5748, 0.1262], ["Al", 0.0229, 0.2329, 0.5287], ["O", 0.711, 0.9274, 0.1854], ["O", 0.3964, 0.8414, 0.2593], ["O", 0.8413, 0.4187, 0.0167], ["Hf", 0.6046, 0.5137, 0.7658], ["O", 0.8599, 0.1807, 0.0246], ["Al", 0.8252, 0.2837, 0.3769], ["O", 0.2943, 0.19, 0.2692], ["O", 0.0019, 0.2908, 0.86], ["Al", 0.5021, 0.5191, 0.2372], ["O", 0.956, 0.9386, 0.1082], ["O", 0.4611, 0.3714, 0.1917], ["O", 0.3871, 0.6008, 0.2995], ["Hf", 0.6747, 0.5984, 0.451], ["Hf", 0.6967, 0.2919, 0.9791], ["Al", 0.8396, 0.4601, 0.6107], ["Al", 0.5715, 0.272, 0.2797], ["O", 0.6231, 0.4678, 0.3274], ["O", 0.1119, 0.9153, 0.6722], ["O", 0.2962, 0.4399, 0.4827], ["Hf", 0.4768, 0.7981, 0.7734], ["O", 0.8268, 0.8858, 0.6582], ["Hf", 0.7588, 0.4911, 0.1748], ["Hf", 0.4457, 0.7582, 0.4227], ["O", 0.2668, 0.0523, 0.4265], ["O", 0.6057, 0.9174, 0.7174], ["O", 0.2679, 0.5904, 0.6508], ["O", 0.5341, 0.1132, 0.2264], ["O", 0.2773, 0.6518, 0.0549], ["O", 0.4261, 0.0326, 0.8184], ["O", 0.0978, 0.3507, 0.0771], ["O", 0.5879, 0.1507, 0.975], ["Hf", 0.9538, 0.256, 0.1506], ["Al", 0.2504, 0.5574, 0.3736], ["O", 0.0531, 0.6371, 0.2169], ["O", 0.7652, 0.2026, 0.8204], ["O", 0.1725, 0.0198, 0.9478], ["O", 0.4424, 0.6129, 0.7969], ["O", 0.634, 0.7622, 0.5309], ["Hf", 0.9637, 0.7539, 0.095], ["O", 0.6773, 0.2543, 0.4059], ["Al", 0.3928, 0.5169, 0.5832], ["O", 0.1677, 0.462, 0.8036], ["Hf", 0.657, 0.9365, 0.5364], ["O", 0.8844, 0.3845, 0.265], ["O", 0.1327, 0.8268, 0.0357], ["Hf", 0.6247, 0.0876, 0.7931], ["O", 0.0281, 0.5833, 0.9787], ["O", 0.6474, 0.702, 0.7991], ["O", 0.6452, 0.1121, 0.6042], ["O", 0.9673, 0.1107, 0.5972], ["O", 0.4946, 0.601, 0.5098], ["Hf", 0.3273, 0.827, 0.0888], ["O", 0.9528, 0.017, 0.8411], ["O", 0.3547, 0.7993, 0.9012], ["Hf", 0.3912, 0.0185, 0.3005], ["O", 0.0352, 0.7715, 0.5101], ["Hf", 0.2855, 0.2438, 0.454], ["O", 0.6905, 0.9541, 0.9225], ["O", 0.2589, 0.1903, 0.8033], ["O", 0.8043, 0.9532, 0.4388], ["O", 0.4638, 0.2777, 0.407], ["O", 0.8453, 0.5931, 0.5214], ["Hf", 0.148, 0.5347, 0.1058], ["Hf", 0.2779, 0.6118, 0.8688], ["Hf", 0.1388, 0.4677, 0.6118], ["Al", 0.1089, 0.9876, 0.0939], ["O", 0.1531, 0.2942, 0.5957], ["Al", 0.321, 0.0766, 0.9372], ["O", 0.3007, 0.2135, 0.0147], ["O", 0.3905, 0.1848, 0.5831], ["O", 0.4765, 0.4181, 0.6633], ["O", 0.3785, 0.8102, 0.6259], ["O", 0.6802, 0.4416, 0.5854], ["O", 0.8681, 0.1602, 0.2866], ["Hf", 0.5836, 0.0029, 0.0768], ["Hf", 0.0753, 0.8901, 0.8514], ["O", 0.5288, 0.2307, 0.7534], ["O", 0.2213, 0.9641, 0.2056], ["Hf", 0.6611, 0.747, 0.1645], ["O", 0.2176, 0.4521, 0.2517], ["O", 0.5923, 0.7127, 0.3213]]}, "structure_after_r2scan": {"lattice_angstrom": [[11.247, -0.024, 0.032], [-0.024, 11.278, -0.157], [0.032, -0.157, 11.101]], "sites_fractional": [["O", 0.1045, 0.218, 0.3969], ["O", 0.6026, 0.4183, 0.9071], ["O", 0.3983, 0.0001, 0.0622], ["Hf", 0.8695, 0.9736, 0.2733], ["O", 0.0782, 0.1271, 0.1711], ["Hf", 0.1837, 0.3122, 0.8981], ["Hf", 0.9663, 0.9495, 0.5531], ["O", 0.0978, 0.5486, 0.4509], ["Hf", 0.9628, 0.6593, 0.3902], ["O", 0.2797, 0.4476, 0.9883], ["O", 0.8007, 0.6701, 0.0827], ["O", 0.9233, 0.7881, 0.9], ["O", 0.8015, 0.6045, 0.3091], ["O", 0.7922, 0.4902, 0.7773], ["O", 0.5318, 0.8202, 0.0511], ["Hf", 0.201, 0.768, 0.6101], ["Al", 0.3902, 0.1575, 0.7323], ["Hf", 0.7735, 0.8343, 0.8151], ["O", 0.9116, 0.796, 0.2765], ["Hf", 0.2999, 0.318, 0.1549], ["O", 0.6795, 0.3154, 0.1556], ["Al", 0.1417, 0.0787, 0.3189], ["Al", 0.9099, 0.158, 0.8645], ["Hf", 0.566, 0.2735, 0.5631], ["O", 0.0239, 0.9899, 0.3783], ["O", 0.9806, 0.4835, 0.6818], ["O", 0.1511, 0.7222, 0.7851], ["O", 0.8973, 0.3313, 0.5144], ["Hf", 0.9458, 0.468, 0.8676], ["O", 0.2687, 0.7083, 0.4459], ["O", 0.5017, 0.9411, 0.4321], ["O", 0.5985, 0.5693, 0.1207], ["Al", 0.0232, 0.2343, 0.5334], ["O", 0.7067, 0.9229, 0.1854], ["O", 0.397, 0.8396, 0.2543], ["O", 0.8411, 0.4191, 0.0149], ["Hf", 0.6059, 0.5151, 0.7694], ["O", 0.8643, 0.1826, 0.0199], ["Al", 0.8254, 0.2833, 0.3768], ["O", 0.2978, 0.1912, 0.2703], ["O", 0.0032, 0.2904, 0.8535], ["Al", 0.5025, 0.5181, 0.2347], ["O", 0.9541, 0.9375, 0.1098], ["O", 0.4598, 0.3695, 0.1917], ["O", 0.3859, 0.598, 0.2976], ["Hf", 0.676, 0.5978, 0.4513], ["Hf", 0.6986, 0.2923, 0.9762], ["Al", 0.8397, 0.4627, 0.6122], ["Al", 0.5718, 0.2758, 0.2806], ["O", 0.6226, 0.467, 0.3241], ["O", 0.1162, 0.9176, 0.6742], ["O", 0.2959, 0.4416, 0.4828], ["Hf", 0.4778, 0.7994, 0.7806], ["O", 0.8283, 0.8885, 0.6581], ["Hf", 0.7584, 0.4902, 0.1746], ["Hf", 0.4468, 0.7559, 0.418], ["O", 0.2675, 0.0537, 0.4257], ["O", 0.6051, 0.9158, 0.7155], ["O", 0.273, 0.5909, 0.6557], ["O", 0.5363, 0.1139, 0.2297], ["O", 0.2755, 0.6537, 0.0567], ["O", 0.4265, 0.0311, 0.8209], ["O", 0.098, 0.35, 0.0731], ["O", 0.5909, 0.1502, 0.976], ["Hf", 0.9563, 0.254, 0.1501], ["Al", 0.2502, 0.5567, 0.3746], ["O", 0.0541, 0.6382, 0.2192], ["O", 0.767, 0.2002, 0.8163], ["O", 0.1747, 0.0151, 0.9504], ["O", 0.4448, 0.6157, 0.8045], ["O", 0.6378, 0.7629, 0.5228], ["Hf", 0.9619, 0.7508, 0.0965], ["O", 0.6775, 0.2565, 0.4062], ["Al", 0.3961, 0.5171, 0.5836], ["O", 0.1627, 0.465, 0.8053], ["Hf", 0.6549, 0.9365, 0.5349], ["O", 0.8833, 0.3824, 0.2651], ["O", 0.1287, 0.8252, 0.0361], ["Hf", 0.6253, 0.087, 0.7913], ["O", 0.0265, 0.5849, 0.9835], ["O", 0.6502, 0.7026, 0.7979], ["O", 0.6447, 0.1111, 0.6026], ["O", 0.9713, 0.1145, 0.6066], ["O", 0.4952, 0.6025, 0.5098], ["Hf", 0.3188, 0.8293, 0.0865], ["O", 0.9533, 0.0137, 0.8426], ["O", 0.343, 0.8018, 0.8987], ["Hf", 0.3921, 0.0176, 0.2993], ["O", 0.0359, 0.7761, 0.5107], ["Hf", 0.287, 0.2454, 0.4574], ["O", 0.6916, 0.956, 0.921], ["O", 0.2564, 0.1854, 0.7988], ["O", 0.8046, 0.9576, 0.4423], ["O", 0.4643, 0.2844, 0.4104], ["O", 0.8457, 0.5939, 0.5244], ["Hf", 0.149, 0.5339, 0.1063], ["Hf", 0.2763, 0.6134, 0.8676], ["Hf", 0.1404, 0.4715, 0.6131], ["Al", 0.1057, 0.9862, 0.0954], ["O", 0.1543, 0.2987, 0.599], ["Al", 0.321, 0.0744, 0.9407], ["O", 0.2996, 0.2148, 0.0113], ["O", 0.3924, 0.1836, 0.5826], ["O", 0.4766, 0.4191, 0.6646], ["O", 0.3795, 0.8099, 0.6337], ["O", 0.6802, 0.4445, 0.5858], ["O", 0.8691, 0.1585, 0.2853], ["Hf", 0.5842, 0.0036, 0.0757], ["Hf", 0.0745, 0.8874, 0.8521], ["O", 0.5275, 0.2284, 0.7555], ["O", 0.2187, 0.9624, 0.2064], ["Hf", 0.651, 0.7445, 0.1537], ["O", 0.2136, 0.4513, 0.2521], ["O", 0.5899, 0.7054, 0.3142]]}, "run_times": ["r²SCAN and HSE06 on the channel's crystal in our DFT code (8 atoms): 41 s on 16 vCPUs (AMD EPYC).", "melt, quench and vibrations of the glass with PET-MAD, 6 runs (114 atoms): 2,317 to 2,909 s each on 4 vCPUs (AMD EPYC).", "r²SCAN relaxation of the glass in our DFT code, 6 runs (114 atoms): 196 to 564 s each on 16 vCPUs (AMD EPYC, Intel Xeon).", "levels of the glass in our DFT code, once with HSE06 and twice with dielectric-dependent PBE0, 6 runs (114 atoms): 466 to 752 s each on 16 vCPUs (AMD EPYC).", "melt and quench of the insulator on the channel with PET-MAD, 10 runs (234 atoms): 655 to 1,083 s each on 16 vCPUs (AMD EPYC, Intel Xeon).", "r²SCAN relaxation of the stack in our DFT code, 10 runs (234 atoms): 246 to 493 s each on 16 vCPUs (AMD EPYC, Intel Xeon)."]}